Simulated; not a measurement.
{"formula": "CoSiF6·6H2O", "space_group": "P-1", "property": "band gap and magnetic moments under pressure", "method": {"name": "r²SCAN+U+rVV10 (U = 2.3 eV on Co), from cells of slightly less and more volume with the shape and atoms relaxed, at 0 K", "program": "dft", "known_error": "In our tests of r²SCAN on nine mostly stiff crystals without moments, the gap's dE/d ln V was on average 1.0 eV from the measured one and its dE/dP 7 meV per GPa, though a soft crystal's error per GPa can be many times that, and those tests say nothing of a magnet's slopes."}, "notes": ["Its molecules, chains or layers are only weakly bound to one another, so the modulus, and any slope per GPa, is rough.", "The remaining notes are on the crystal's structure and ground state.", "In our tests on oxides, the gap in r²SCAN with a U missed measured ones by 0.5 eV on average, and was about as often too wide as too narrow.", "r²SCAN+U+rVV10 can choose the wrong magnetic order, or give one to a crystal that really has none.", "With a U, an order of the d orbitals can distort a crystal far more than it really does."], "caution": "Some of these results are doubtful; see the notes after them.", "values": {"gap_slope_with_pressure_meV_per_GPa": -16.9, "gap_slope_with_log_volume_eV": 0.31, "least_direct_gap_slope_with_log_volume_eV": 0.29, "log_moment_slope_with_log_volume": 0.0, "hydrostatic_bulk_modulus_GPa": 18.3}, "structure": {"cell": {"a": 6.084, "b": 6.104, "c": 6.195, "alpha": 96.16, "beta": 96.8, "gamma": 95.95}, "sites": [["Co", "1a", 0, 0, 0], ["H", "2i", 0.0637, 0.42, 0.1862], ["H", "2i", 0.1702, 0.6834, 0.7629], ["H", "2i", 0.1899, 0.0645, 0.4162], ["H", "2i", 0.2263, 0.8237, 0.3183], ["H", "2i", 0.3157, 0.2312, 0.8227], ["H", "2i", 0.4193, 0.202, 0.0626], ["Si", "1h", 0.5, 0.5, 0.5], ["O", "2i", 0.0653, 0.687, 0.8695], ["O", "2i", 0.1259, 0.9373, 0.3117], ["O", "2i", 0.3115, 0.1362, 0.9387], ["F", "2i", 0.2772, 0.342, 0.5654], ["F", "2i", 0.3406, 0.5677, 0.279], ["F", "2i", 0.4317, 0.7225, 0.6548]], "relaxed_in": "r²SCAN+U+rVV10 (U = 2.3 eV on Co)", "starting_structure": "a calculated one from the Materials Project"}, "ground_state": {"method": "r²SCAN+U+rVV10", "program": "dft", "energy_above_hull_meV_per_atom": 0, "band_gap_eV": 4.0, "magnetic_order": "ferromagnetic", "kind_of_order_is_decided_in_this_method": false}, "notes_on_the_results": {"notes": ["With 2% less and more volume (steps of 0.02 in ln V), and the shape and atoms relaxed, in the same magnetic order, the pressure changes by +0.39 and −0.34 GPa, which is a bulk modulus of 18.3 GPa. Each 1% of volume changes a by 0.38%, b by 0.33% and c by 0.30%, and the angles too.", "The r²SCAN+U+rVV10 gap changes by −7 meV when squeezed and by +5 meV when stretched, so dE/d ln V is 0.31 eV and dE/dP is −16.9 meV per GPa.", "The least direct gap changes by −7 meV when squeezed and by +5 meV when stretched, so its dE/d ln V is 0.29 eV and its dE/dP is −15.9 meV per GPa.", "The integral of the spin density's size, which is 0.12 μB per atom, changes by +0.01% when squeezed and by −0.01% when stretched, so d ln m/d ln V is 0.00. The net moment doesn't change.", "A slope of under 1 eV in the volume is within the method's error, so even its sign is unsure.", "The remaining notes are on the crystal's structure and ground state.", "The crystal's relaxation moved far from the starting structure.", "The crystal's relaxation began in space group R-3 with 26 atoms in the primitive cell, and didn't keep that symmetry.", "The magnetic order is undecided, since the lowest states are too close to rank with confidence."]}, "run_times": {"this_property": ["r²SCAN+U+rVV10 relaxation in a fixed cell, 9 runs (26 atoms, 180 k-points, spin-polarised): from 50 s (1 step) to 3.2 min (5 steps) on 16 vCPUs (Intel Xeon), summing to 17 min.", "r²SCAN+U+rVV10 single point with band energies, 3 runs (26 atoms, 180 k-points, spin-polarised): from 39 s (bands at 95 k-points) to 80 s (bands at 77 k-points) on 16 vCPUs (Intel Xeon), summing to 3.0 min.", "Together these used 5.2 vCPU-hours."]}}